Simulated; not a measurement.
{"formula": "CuInO3", "space_group": "R3m", "property": "orbital make-up of the electronic states", "method": {"name": "r²SCAN, with Löwdin's projections of the states", "program": "our DFT code", "known_error": "In our tests on 61 crystals, our DFT code and VASP agreed within 0.05 eV on a centre and 1 point on a share nine times in ten, but another choice of orbitals often changes a share by 10 to 60% of itself, and typically moves a centre by 0.1 eV, or by 0.3 for an early metal's d and 0.7 for a metal's p."}, "notes": ["Our DFT code projects the states on free atoms' orbitals, made orthogonal by Löwdin's method, and our own script averages over energy, so counts and shares are approximate.", "A shell's centre is the mean energy of the middle 80% of its filled states, over all its element's atoms, and its marks are the means around their 10% and 90% points. Its count includes its share of the bonds, so a formally empty shell has one too.", "What a shell has below the lowest energy that is counted, as in the 2s bands of N, O and F, is left out, so its count can be short.", "Energies are from the Fermi level, and states are counted down to −12 eV, or −17 for In 5s. A shell may have gaps between its marks, so its centre is a mean and needn't be a level. Weight in a distant band can pull a mark far out, and the centre too.", "Densities of states are of both spins, and are converged to about 5%, except beside narrow peaks and in dips. Those at the Fermi level are averaged over about 0.1 eV, so beside a steep edge they take in its tail.", "The rest of the states lies in shells that aren't named, such as most elements' outer s, or in no orbital, as between the atoms. Most metals' empty p shells aren't projected on, so their neighbours' counts and shares take in part of that weight.", "These states are calculated without spin–orbit coupling, which would split In 5p."], "caution": "The crystal's structure or ground state is in some doubt; see the notes after the results.", "structure": {"cell": {"a": 3.403, "c": 16.849}, "sites": [["Cu", "3a", 0, 0, 0], ["In", "3a", 0, 0, 0.4954], ["O", "3a", 0, 0, 0.1089], ["O", "3a", 0, 0, 0.3392], ["O", "3a", 0, 0, 0.8906]], "relaxed_in": "r²SCAN", "starting_structure": "a calculated one from the Alexandria database"}, "values": {"filled_shells": {"Cu 3d": {"electrons_per_atom": 9.0, "centre_eV": -3.52, "lower_mark_eV": -5.7, "upper_mark_eV": -1.5}, "In 5s": {"electrons_per_atom": 0.5, "centre_eV": -6.24, "lower_mark_eV": -7.2, "upper_mark_eV": -3.3}, "In 5p": {"electrons_per_atom": 0.7, "centre_eV": -4.53, "lower_mark_eV": -6.5, "upper_mark_eV": -2.2}, "O 2p": {"electrons_per_atom": 4.9, "centre_eV": -3.83, "lower_mark_eV": -6.4, "upper_mark_eV": -1.3}}, "states_at_the_fermi_level_per_eV_per_atom": 0.34, "mean_states_per_eV_per_atom_in_ranges_from_the_fermi_level": {"−1.5 to 0 eV": 0.45, "−0.3 to 0 eV": 0.18, "0 to 0.3 eV": 0.52, "0 to 1.5 eV": 0.27}, "shares_at_the_fermi_level_percent": {"O 2p": 52, "Cu 3d": 42, "In 5s": 1, "In 5p": 1, "the rest": 4}, "states_at_the_fermi_level_per_eV_per_atom_of_its_element": {"Cu 3d": 0.7, "In 5s": 0.017, "In 5p": 0.011, "O 2p": 0.29}}, "ground_state": {"method": "r²SCAN", "program": "our DFT code", "energy_above_hull_meV_per_atom": 85, "magnetic_order": "none"}, "notes_on_the_results": {"notes": ["Within 1.5 eV of the Fermi level the density of states, per eV and atom and averaged over about 0.1 eV, is highest (1.35) at −1.35 eV. It stays above half of that from −1.53 to −1.12 eV. Unaveraged, it is under 0.002, as in a gap or a very light band, from about +0.67 to +1.67 eV.", "The remaining notes are on the crystal's structure and ground state.", "By the formula's charges, there are holes on its Cu or its anions, which r²SCAN may spread too far. So the real crystal may have moments or a gap, as most other salts with such holes do in our calculations."]}, "run_times": {"this_property": ["Our DFT code, r²SCAN single point with density of states (5 atoms, 12×12×12 k-mesh, 23×23×23 k-mesh for the density of states): 17 s on 16 vCPUs (AMD EPYC)."]}}